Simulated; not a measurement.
{"formula": "C24H26Co", "space_group": "P-1", "property": "relaxed structure and formation energy", "method": {"name": "r²SCAN+rVV10", "program": "dft", "known_error": "On molecular and organic crystals with hydrogen in our tests, none with a Hubbard U, it put 14 formation energies 0.1 eV per atom below their measured enthalpies, and made volumes 5% too small, on average. Its competing phases and elements may have used any of our builds. Put on one zero, their energies agreed within 0.13 meV per atom in nine of ten, but about one magnetic run in fifty ended in another state."}, "notes": ["The hull is built from a list of measured and predicted phases of these elements, in the same method. Most of those were relaxed by a learned potential and then loosely by DFT, which in a few left the potential's cell as it was.", "In our tests the cohesive energies of 22 transition metals missed by 0.4 eV per atom on average, and a compound carries its elements' errors in proportion.", "The formation energy leaves out zero-point energy, which matters with so much hydrogen.", "The cohesive energy is relative to free atoms, and not to free molecules.", "An organic compound can lie far above the hull and still keep, since its bonds change only over high barriers.", "The groups are judged by their atoms' distances, and leave out bonds to metals.", "A label such as C1 counts that element's sites, in the structure's order.", "Our list of phases has no other structure of this formula, so none was compared.", "Without a U, the gap in r²SCAN+rVV10 of a compound with moments on an open d shell can be several times too narrow.", "r²SCAN+rVV10 can choose the wrong magnetic order, or give one to a crystal that really has none."], "caution": "Some of these results are doubtful; see the notes after them.", "structure": {"cell": {"a": 7.341, "b": 7.69, "c": 8.722, "alpha": 82.96, "beta": 69.84, "gamma": 85.72}, "sites": [["Co", "1a", 0, 0, 0], ["C", "2i", 0.0346, 0.7436, 0.3194], ["C", "2i", 0.0426, 0.281, 0.932], ["C", "2i", 0.0431, 0.7729, 0.8941], ["C", "2i", 0.0813, 0.7746, 0.1477], ["C", "2i", 0.1345, 0.3442, 0.5939], ["C", "2i", 0.1645, 0.8038, 0.4005], ["C", "2i", 0.2176, 0.364, 0.8398], ["C", "2i", 0.2249, 0.8492, 0.865], ["C", "2i", 0.2399, 0.8647, 0.0216], ["C", "2i", 0.2577, 0.3956, 0.6719], ["C", "2i", 0.3501, 0.4134, 0.923], ["C", "2i", 0.3685, 0.9104, 0.7025], ["H", "2i", 0.0138, 0.2538, 0.1992], ["H", "2i", 0.118, 0.7561, 0.5305], ["H", "2i", 0.1658, 0.9474, 0.3895], ["H", "2i", 0.172, 0.3754, 0.462], ["H", "2i", 0.2758, 0.5001, 0.0178], ["H", "2i", 0.3152, 0.7575, 0.3443], ["H", "2i", 0.2968, 0.975, 0.619], ["H", "2i", 0.3582, 0.9231, 0.0415], ["H", "2i", 0.3882, 0.4642, 0.5986], ["H", "2i", 0.4022, 0.2975, 0.9844], ["H", "2i", 0.4649, 0.0041, 0.7161], ["H", "2i", 0.4767, 0.48, 0.8359], ["H", "2i", 0.4582, 0.8005, 0.6437]], "relaxed_in": "r²SCAN+rVV10", "before_relaxation": {"source": "a measured one from the Crystallography Open Database", "space_group": "P-1", "cell": {"a": 7.415, "b": 7.93, "c": 8.888, "alpha": 81.58, "beta": 69.26, "gamma": 85.45}, "sites": [["Co", "1a", 0, 0, 0], ["C", "2i", 0.023, 0.7435, 0.3184], ["C", "2i", 0.041, 0.2769, 0.9328], ["C", "2i", 0.0506, 0.7779, 0.896], ["C", "2i", 0.0766, 0.776, 0.1476], ["C", "2i", 0.1444, 0.3431, 0.5998], ["C", "2i", 0.1488, 0.8009, 0.401], ["C", "2i", 0.2161, 0.3597, 0.8443], ["C", "2i", 0.2281, 0.8518, 0.8702], ["C", "2i", 0.2378, 0.8639, 0.0248], ["C", "2i", 0.2609, 0.3919, 0.6792], ["C", "2i", 0.3421, 0.4076, 0.9298], ["C", "2i", 0.3764, 0.9123, 0.7093], ["H", "2i", 0.0003, 0.2338, 0.1861], ["H", "2i", 0.0947, 0.7634, 0.5178], ["H", "2i", 0.1545, 0.9256, 0.3822], ["H", "2i", 0.1823, 0.3707, 0.4855], ["H", "2i", 0.2703, 0.4857, 0.0079], ["H", "2i", 0.2791, 0.7511, 0.3568], ["H", "2i", 0.312, 0.9545, 0.6314], ["H", "2i", 0.3342, 0.9203, 0.0443], ["H", "2i", 0.376, 0.4499, 0.6161], ["H", "2i", 0.382, 0.3047, 0.9872], ["H", "2i", 0.4485, 0.0044, 0.7219], ["H", "2i", 0.4565, 0.4637, 0.8504], ["H", "2i", 0.4655, 0.8174, 0.6696]]}}, "values": {"formation_energy_eV_per_atom": -0.042, "energy_above_hull_meV_per_atom": 123, "cohesive_energy_eV_per_atom": 4.96, "band_gap_eV": 1.36, "gap_is_direct": false, "least_direct_gap_eV": 1.48, "density_g_per_cm3": 1.35, "volume_Å3_per_atom": 8.99, "magnetic_order": "ferromagnetic", "kind_of_order_is_decided_in_this_method": false, "net_moment_μB_per_formula_unit": 1.0, "covalent_groups_of_non_metals_per_formula_unit": {"C12H13": 2}, "dimensions_of_bonding": 0, "is_polar": false, "nearest_neighbours_Å": {"C–H": 1.08, "C–C": 1.38, "Co–C": 2.03}, "neighbours": {"Co": "10 C at 2.03 to 2.20 Å", "C1 and C7": "3 C at 1.38 to 1.50 Å", "C2, C4 and C8": "3 C at 1.41 to 1.49 Å and 1 Co at 2.04 to 2.20 Å", "C3 and C9": "1 H at 1.08 Å, 2 C at 1.43 to 1.45 Å (C–C–C 109°) and 1 Co at 2.03 Å", "C5 and C10": "1 H at 1.08 to 1.09 Å and 2 C at 1.38 to 1.41 Å (C–C–C 122 to 123°)", "C6, C11 and C12": "3 H at 1.09 to 1.10 Å and 1 C at 1.49 to 1.50 Å", "H1, H2, H3, H4, H5, H6, H7, H8, H9, H10, H11, H12 and H13": "1 C at 1.08 to 1.10 Å"}, "lowest_mixture_of_other_formulas": [{"formula": "CH4", "space_group": "I-43m", "share_of_atoms": 0.637, "formation_energy_eV_per_atom": -0.258, "structure_is_from": "the Materials Project"}, {"formula": "C", "share_of_atoms": 0.343}, {"formula": "Co", "share_of_atoms": 0.02}], "energy_above_that_mixture_meV_per_atom": 123}, "measured": ["Measured at 173 K: a = 7.415 Å, b = 7.930 Å, c = 8.888 Å, α = 81.58°, β = 69.26° and γ = 85.45° (Raubenheimer et al., Acta Crystallographica C, 2001; COD 2012197). The relaxed volume is 5.1% smaller. In the measured cell, the relaxed fractional coordinates put every atom but H within 0.12 Å of its measured place, and every H within 0.31 Å. A measured place of H is often rough, above all where it was found with X-rays, which hardly see H and put it too near the atom that it is bonded to."], "notes_on_the_results": {"notes": ["DFT reaches this structure both by itself and after a learned potential has taken the relaxation's first steps. No distortion of lower symmetry was looked for, except any that an order of spins or orbitals brings, so the crystal may be unstable against one.", "Another state ties with parallel spins, which are shown by convention.", "Its volume ends 5% smaller than in the measured structure from which it began. The calculation leaves out thermal and zero-point expansion.", "The strongest bonds, judged by their lengths, form separate CoC₂₄H₂₆ groups, and the shortest contact between those is H–H at 1.98 Å. Between atoms other than H it is C–C at 3.33 Å.", "The formation energy is relative to ferromagnetic fcc Co (lower in r²SCAN+rVV10 than its usual form), graphite and H₂ molecules.", "The magnetic order is undecided, since the lowest states are too close to rank with confidence. The spins lie 7.3 Å or more apart and hardly couple, so they would be paramagnetic at all but the lowest temperatures.", "The gap depends on the order: in r²SCAN+rVV10 and on the same k-points, another state, with opposed spins and no net moment, has a gap that is 0.08 eV wider.", "The band gap runs from the top of the valence bands at a point near k = (0.03, 0.12, −0.47) in the majority spin to the bottom of the conduction bands at the zone-boundary point k = (0, 0.5, 0) in the other. The least direct gap within one spin lies at a point near k = (−0.1, 0.29, 0.4). Here k is in the reciprocal axes of the conventional cell."]}, "run_times": {"relaxation_and_ground_state": ["The learned potential PET-OMat, first guess at the structure, which DFT may not use (51 atoms): 3.0 min on 4 vCPUs (AMD EPYC).", "r²SCAN+rVV10 single point, 19 runs: from 7 s (51 atoms, 18 k-points, light settings) to 38 s (51 atoms, 96 k-points, spin-polarised) on 16 vCPUs (AMD EPYC), summing to 4.4 min.", "r²SCAN+rVV10 relaxation, 8 runs (spin-polarised): from 13 s (51 atoms, 3×3×3 k-mesh, 2 steps) to 50 s (102 atoms, 48 k-points, 2 steps) on 16 vCPUs (AMD EPYC), summing to 4.1 min.", "r²SCAN+rVV10 single point with band energies, 2 runs (51 atoms, 96 k-points, spin-polarised): 43 s (bands at 107 k-points) and 43 s (bands at 44 k-points) on 16 vCPUs (AMD EPYC).", "Together these used 2.9 vCPU-hours."]}}